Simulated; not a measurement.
{"formula": "Hf3Co8Pd", "space_group": "R3m", "property": "magnetocrystalline anisotropy and orbital moments", "method": {"name": "r²SCAN with spin–orbit coupling, in the projected form, by second variation, summed by tetrahedra, without the spins' canting", "program": "dft", "known_error": "On 20 ferromagnetic metals in our tests, given their measured structures and orders, it had the measured easy direction for 16 and the anisotropy constant within a factor of two for 10, but another order can reverse its sign. r²SCAN has no unique form for spins that can tilt. On 60 random magnets with small cells, in the DFT code but with smearing, older PAW data and coarser k-meshes, the spin–orbit part in its multicollinear form, which we trust less, differed from the projected form's by a median of 21%, and had the other sign for 6."}, "notes": ["The anisotropy field is 2K/M, the magnetic hardness is √(K/μ₀M²), and the bound on the energy product is for a coercivity as large as that field.", "With so heavy an element, second variation can be a third off a self-consistent result.", "The anisotropy is for 0 K, and includes the dipolar energy. We haven't tested the orbital moments against measurements.", "An element's sites are numbered as they come in the structure.", "The remaining notes are on the crystal's structure and ground state.", "r²SCAN puts the magnetic metals Cr, Fe and Co too low in energy beside many of their compounds, so one that has been made can seem unstable, most of all where that element is among its competing phases.", "r²SCAN can give a metal moments that are too large, or that the real one lacks, and can choose the wrong order."], "values": {"anisotropy_constant_MJ_per_m3": 1.42, "anisotropy_energy_meV_per_magnetic_atom": 0.18, "easy_axis": "c", "direction_is_clear_of_the_k_point_error": true, "anisotropy_field_T": 4.7, "magnetic_hardness_parameter": 1.76, "bound_on_the_energy_product_kJ_per_m3": 115, "spin_magnetisation_T": 0.76, "orbital_moments_μB": {"spins along c": {"Hf1": -0.017, "Hf2": -0.023, "Hf3": -0.052, "Co1": 0.103, "Co2": 0.152, "Co3": 0.074, "Co4": 0.088, "Pd": 0.004}, "spins along a": {"Hf1": -0.026, "Hf2": -0.028, "Hf3": -0.041, "Co1": 0.073, "Co2": 0.091, "Co3": 0.09, "Co4": 0.092, "Pd": 0.006}}}, "structure": {"cell": {"a": 4.848, "c": 23.576}, "sites": [["Hf", "3a", 0, 0, 0], ["Hf", "3a", 0, 0, 0.1297], ["Hf", "3a", 0, 0, 0.5142], ["Co", "3a", 0, 0, 0.32], ["Co", "3a", 0, 0, 0.8184], ["Co", "9b", 0.1664, 0.8336, 0.402], ["Co", "9b", 0.17, 0.83, 0.9015], ["Pd", "3a", 0, 0, 0.6339]], "relaxed_in": "r²SCAN", "starting_structure": "a calculated one, made by putting other elements into a structure from the Materials Project or the Crystallography Open Database and relaxing it with the learned potential PET-OMat"}, "ground_state": {"method": "r²SCAN", "program": "dft", "energy_above_hull_meV_per_atom": 36, "magnetic_order": "ferromagnetic"}, "notes_on_the_results": {"notes": ["Spin–orbit coupling is added to the collinear state by second variation. In r²SCAN the spin moments within atomic spheres are Hf1 −0.26, Hf2 −0.29, Hf3 −0.31, Co1 1.79, Co2 1.63, Co3 1.56, Co4 1.57, Pd 0.10 μB. The magnetic atoms are taken to be those of Co1, Co2, Co3 and Co4.", "The easy axis is c. Spins at right angles to it, along a, cost 0.178 meV per magnetic atom more, so K = 1.42 MJ/m³, to within about 0.04 from the k-points and how they are summed.", "In meV per magnetic atom, the energy along a less that along c is made of +0.169 from spin–orbit coupling in second variation with smearing, +0.007 from removing the smearing and +0.001 from the dipolar fields between the atoms (without a sample's shape). Half the change in each element's spin–orbit energy is Hf +0.123, Co +0.077, Pd −0.031. That splits what two elements cause together equally between them, and would add up to the first part if second order were exact.", "Orbital moments are means over a site's atoms, projected on orthogonalised (Löwdin) atomic orbitals, in second variation, and positive where parallel to the atom's spin.", "The dipolar part is summed over the spin density of the run without spin–orbit coupling. It leaves out each atom's field on itself, taking an atom to be all the points that lie nearest to it.", "In its projected form, r²SCAN sees the spin density only along the direction that is being tested, so a tilt of the spins away from that direction has no exchange field. Symmetry lets the spins cant when they lie along some of these directions. The projected form leaves out the energy of that canting, which can exceed the whole anisotropy, and reverse its sign.", "The finest k-mesh has 6,912 points. The directions' energies are summed on it by tetrahedra, which have no smearing but converge more slowly with the k-mesh. The density, the spin and orbital moments and the elements' shares have a Gaussian smearing of 0.1 eV. The PAW data and the cutoff, of 561 eV, are the defaults of the DFT code."]}, "run_times": {"this_property": ["r²SCAN single point (12 atoms, 256 k-points, spin-polarised): 2.9 min on 8 vCPUs (Intel Xeon).", "NumPy and SciPy, dipolar sum over the spin density: 14 s on 8 vCPUs (Intel Xeon).", "r²SCAN single point with force-theorem magnetic anisotropy, continued from the converged state, 2 runs (12 atoms, 256 k-points, spin-polarised): 14 min (2,048-point k-mesh for the non-self-consistent bands) and 28 min (6,912-point k-mesh for the non-self-consistent bands) on 8 vCPUs (Intel Xeon).", "Together these used 5.9 vCPU-hours."]}}